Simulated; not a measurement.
{"formula": "NdNbO4", "space_group": "C2/c", "property": "electric field gradients and quadrupole couplings", "method": {"name": "r²SCAN", "program": "our DFT code", "known_error": "In our tests on 74 crystals, 83 quadrupole couplings of various elements lay typically 10% from the measured ones, and within 25% four times in five, though small ones can be far off."}, "notes": ["The gradients are for atoms at rest. Vzz is the tensor's principal value of largest size. A coupling is the size of eQVzz/h, for the isotope's tabulated quadrupole moment Q (Stone, IAEA, INDC(NDS)-0833, 2021). A site's number counts its element's sites in the structure's order.", "Any hyperfine field from the 4f moments of Nd is left out.", "The remaining notes are on the crystal's structure and ground state.", "Nd is calculated as trivalent, with its 4f electrons held in the core, so their moment and levels are left out. Its PAW file is pslibrary's, regenerated with an added f projector that was set by agreement with VASP.", "The gap in r²SCAN is usually too narrow, but the 4f levels that are left out, above all Pr's and Tb's, can really lie inside a wide gap, and make the real one narrower still."], "caution": "Some of these results are doubtful; see the notes after them.", "structure": {"cell": {"a": 7.303, "b": 11.363, "c": 5.197, "beta": 131.76}, "sites": [["Nd", "4e", 0, 0.1284, 0.25], ["Nb", "4e", 0, 0.608, 0.25], ["O", "8f", 0.1527, 0.2928, 0.6598], ["O", "8f", 0.2421, 0.4665, 0.1852]], "relaxed_in": "r²SCAN", "starting_structure": "a measured one from the Crystallography Open Database"}, "values": {"sites": {"Nd": {"Vzz_1e21_V_per_m2": null}, "Nb": {"Vzz_1e21_V_per_m2": -10.4, "asymmetry": 0.35, "Vzz_axis": "at 72° to its shortest bond (to O)", "isotope": "93Nb", "quadrupole_coupling_size_MHz": 80.4, "highest_NQR_line_MHz": 13.3}, "O1": {"Vzz_1e21_V_per_m2": -1.27, "asymmetry": 0.89, "isotope": "17O", "quadrupole_coupling_size_MHz": 0.783, "highest_NQR_line_MHz": 0.211}, "O2": {"Vzz_1e21_V_per_m2": -1.83, "asymmetry": 0.74, "isotope": "17O", "quadrupole_coupling_size_MHz": 1.14, "highest_NQR_line_MHz": 0.314}}}, "ground_state": {"method": "r²SCAN", "program": "our DFT code", "energy_above_hull_meV_per_atom": 0, "magnetic_order_without_4f_moments": "none"}, "notes_on_the_results": {"notes": ["In 10²¹ V/m², Vzz comes out as +6.13 (asymmetry 0.14) at Nd. That isn't given as a value, since the 4f electrons are frozen as a round shell, which leaves out their own gradient.", "By Löwdin's projections, Nb's d orbitals hold 3.10 electrons, and dxy + dx²−y² − (dxz + dyz)/2 − dz² is −0.06, with z along the axis of Vzz. These counts move charge from anions to cations, so they compare only between sites with like neighbours, and to about 0.03 electron. A positive imbalance makes Vzz more positive, but uneven p orbitals, which aren't counted, often outweigh it.", "Where the asymmetry is near 1, Vzz's sign and axis say little."]}, "run_times": {"this_property": ["Our DFT code, r²SCAN single point with electric field gradients (12 atoms, 245 k-points): 15 s on 4 vCPUs (AMD EPYC).", "Our DFT code, r²SCAN single point (12 atoms, 245 k-points): 25 s on 4 vCPUs (AMD EPYC).", "Together these used 2.7 vCPU-minutes."]}}